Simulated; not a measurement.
{"formula": "La3Pd5Ge", "space_group": "Imma", "property": "electric field gradients and quadrupole couplings", "method": {"name": "r²SCAN", "program": "our DFT code", "known_error": "In our tests on 74 crystals, 83 quadrupole couplings of various elements lay typically 10% from the measured ones, and within 25% four times in five, though small ones can be far off."}, "notes": ["The gradients are for atoms at rest. Vzz is the tensor's principal value of largest size. A coupling is the size of eQVzz/h, for the isotope's tabulated quadrupole moment Q (Stone, IAEA, INDC(NDS)-0833, 2021). A site's number counts its element's sites in the structure's order."], "caution": "Some of these results are doubtful; see the notes after them.", "values": {"sites": {"La1": {"Vzz_1e21_V_per_m2": 4.35, "asymmetry": 0.67, "Vzz_axis": "along b", "isotope": "139La", "quadrupole_coupling_size_MHz": 21.7, "highest_NQR_line_MHz": 4.42}, "La2": {"Vzz_1e21_V_per_m2": -5.23, "asymmetry": 0.56, "Vzz_axis": "towards a neighbouring Ge", "isotope": "139La", "quadrupole_coupling_size_MHz": 26.0, "highest_NQR_line_MHz": 5.4}, "Pd1": {"Vzz_1e21_V_per_m2": -9.15, "asymmetry": 0.36, "isotope": "105Pd", "quadrupole_coupling_size_MHz": 146, "highest_NQR_line_MHz": 42.8}, "Pd2": {"Vzz_1e21_V_per_m2": 10.8, "asymmetry": 0.84, "isotope": "105Pd", "quadrupole_coupling_size_MHz": 172, "highest_NQR_line_MHz": 46.7}, "Ge": {"Vzz_1e21_V_per_m2": -2.02, "asymmetry": 0.77, "isotope": "73Ge", "quadrupole_coupling_size_MHz": 9.58, "highest_NQR_line_MHz": 1.52}}}, "structure": {"cell": {"a": 7.433, "b": 13.37, "c": 7.744}, "sites": [["La", "4e", 0, 0.25, 0.6289], ["La", "8h", 0, 0.0506, 0.2686], ["Pd", "4c", 0.25, 0.25, 0.25], ["Pd", "16j", 0.2031, 0.1027, 0.9355], ["Ge", "4e", 0, 0.25, 0.0293]], "relaxed_in": "r²SCAN", "starting_structure": "a calculated one from the Open Quantum Materials Database"}, "ground_state": {"method": "r²SCAN", "program": "our DFT code", "energy_above_hull_meV_per_atom": 27, "magnetic_order": "none"}, "notes_on_the_results": {"notes": ["The gradient at Pd1 and Pd2 is what is left of large parts that cancel. In our repeats of gradients over 0.3 × 10²¹ V/m² that passed our other checks, our DFT code's and VASP's sizes differed by over a quarter at 3 of 36 sites of Pd and 12 of 55 of Pt.", "At Pd1, Pd2 and Ge, a coarser mesh of k-points may change the gradient by up to a quarter, or by 0.04 × 10²¹ V/m² where it is small.", "Where the asymmetry is near 1, Vzz's sign and axis say little."]}, "run_times": {"this_property": ["Our DFT code, r²SCAN single point with electric field gradients, 2 runs (18 atoms): 22 s (245 k-points) and 38 s (576 k-points) on 16 vCPUs (Intel Xeon)."]}}